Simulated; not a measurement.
{"formula": "MgO", "space_group": "Fm-3m", "property": "point defect", "of": {"defect": "Cu on Mg's site"}, "method": {"name": "r²SCAN supercell at one k-point, searched from several starting structures in PBEsol, corrected for its size, and set against HSE06's band edges", "program": "VASP 6.6.1, with our DFT code for the band edges and the permittivity, and pydefect 0.10.1 for the correction", "known_error": "Twenty-four acceptors' levels were 0.26 eV from measured ones on average, and mostly too deep; formation energies were 0.5 eV off for Schottky and Frenkel pairs, nearly all in halides, and a like calculation of neutral oxygen vacancies was 0.8 eV off."}, "notes": ["The remaining notes are on the crystal's structure and ground state.", "The gap in r²SCAN is typically 20 to 30% too narrow, by our tests."], "caution": "Some of these results are doubtful; see the notes after them.", "values": {"host_band_gap_eV": 6.54, "stable_charges": [2, 1, 0, -1], "transition_levels": [{"charges": "+2/+1", "above_valence_band_eV": 0.06, "below_conduction_band_eV": 6.48}, {"charges": "+1/0", "above_valence_band_eV": 1.92, "below_conduction_band_eV": 4.63}, {"charges": "0/-1", "above_valence_band_eV": 3.87, "below_conduction_band_eV": 2.67}], "formation_energy_with_fermi_level_at_valence_band_top_eV": {"+3": -0.95, "+2": -1.31, "+1": -1.26, "0": 0.66, "-1": 4.53}, "formation_energy_with_fermi_level_in_mid_gap_eV": 0.66, "growth_for_these_energies": {"favours_the_defect": "most", "chemical_potentials_from_elements_at_0_K_eV": {"Cu": -0.44, "Mg": -4.85}, "in_equilibrium_with": ["solid CuO from the Materials Project"]}, "unpaired_electrons": {"+2": 1, "+1": 2, "0": 1, "-1": 0}, "capture_of_a_carrier": {"charge_before": -1, "captures": "hole", "zero_phonon_line_eV": 3.87, "relaxation_energy_eV": 1.24, "mean_phonon_energy_meV": 69, "huang_rhys_factor": 18.2, "classical_barrier_to_nonradiative_capture_eV": 1.38, "emission_peak_if_radiative_eV": 2.62, "emission_width_at_300_K_eV": 0.74}}, "structure": {"cell": {"a": 4.204}, "sites": [["Mg", "4a", 0, 0, 0], ["O", "4b", 0.5, 0.5, 0.5]], "relaxed_in": "r²SCAN", "starting_structure": "a measured one from the Crystallography Open Database"}, "ground_state": {"method": "r²SCAN", "program": "our DFT code", "energy_above_hull_meV_per_atom": 0, "magnetic_order": "none"}, "notes_on_the_results": {"notes": ["Charges from +3 to −3 were calculated, in a supercell of 78 atoms whose images lie 9.9 Å apart. There, at one mean-value k-point, away from Γ, VASP relaxed 18 defect structures with PBEsol, and then, with r²SCAN, the best at each charge that the defect held. A relaxation stops, often at its first step in the second functional, once it is predicted to gain under 4 meV more in the first or 8 meV in the second, and that gain is counted. One that runs out of steps may have up to 50 meV left. The size correction (after Kumagai and Oba) uses a static permittivity of 9.8.", "Aligned by the mean electrostatic potential, HSE06's valence-band top lies 0.84 eV below r²SCAN's, and its conduction-band bottom 0.04 eV above r²SCAN's, whose gap is 5.66 eV with the supercell's settings. Unless it is said below, a deep level stays put while those edges move, so its depth changes by that edge's shift.", "With r²SCAN, VASP also ran the states that are stable or nearly so in a larger supercell, of 160 atoms whose images lie 12.6 Å apart, but at a charge of +2, a carrier that was held in the first cell didn't stay localised there. So they all keep the first cell's energies, of which that state's is less sure than usual.", "At a charge of −1, it has 6 O at 2.21 to 2.23 Å, where Mg had 6 O at 2.10 Å. At a charge of 0, with one unpaired electron and 68% of the atoms' spin on one Cu, it has 6 O at 2.05 to 2.22 Å, where Mg had 6 O at 2.10 Å. At a charge of +1, with two unpaired electrons and 48% of the atoms' spin on one Cu, it has 6 O at 2.05 Å, where Mg had 6 O at 2.10 Å. At a charge of +2, with one unpaired electron and 44% of the atoms' spin on one Cu, it has 6 O at 1.95 to 2.09 Å, where Mg had 6 O at 2.10 Å.", "At a charge of −1 the defect can capture a hole from the valence-band top, which frees 3.87 eV. The atoms then move, by 1.4 amu^½ Å in mass-weighted distance, and give 1.24 eV to phonons, so the emission peaks at 2.62 eV. Of that relaxation, 0.52 eV is the correction for the cell's size, mostly for the ions' polarisation beyond it. The motion and its forces are only those within the cell. By the forces that set off that motion, the phonons' mean energy is 69 meV, and so the Huang–Rhys factor is 18. That makes the band 0.69 eV wide at half its height in the cold, and 0.74 eV at 300 K. The two states' parabolas cross 1.4 eV up, which is the classical barrier to capture without light. Any error in HSE06's gap passes into these energies. Stiff modes rule the phonons' mean energy, so the Huang–Rhys factor is a lower bound. The hole is taken from its band's edge, though by this method it first traps itself in this crystal, by 0.33 eV, which would lower the zero-phonon line by as much. In our tests in GaN, this method's emission peaks were 0.15 to 0.9 eV too low.", "Where Cu has a partly filled d or f shell, its levels are less sure, since r²SCAN misplaces such a shell. That near the valence-band top, and at so high a charge, (+2/+1) may not lie in the gap at all, given the error of the correction for the cell's size.", "O₂ is taken as no richer than at 1000 K and 1 bar, and all else is at 0 K. With the Fermi level less than 1.26 eV above the valence-band top, or less than 2.01 eV below the conduction-band bottom, its energy is below zero, so it would form until it had pushed the Fermi level back.", "At a charge of +3, where it isn't stable, the last carriers may be the band's own, which only so small a cell holds near the defect. The size correction reaches 2.1 eV, so the energy at a charge of +3 is less sure. The level (+2/+1) lies inside r²SCAN's own valence band, and would leave the gap if it moved with that edge to HSE06's. By this method, the last hole at a charge of +2 is bound hardly more deeply, if at all, than one that traps itself in the perfect crystal, which gains 0.33 eV with its self-interaction avoided. So it may belong or pass to the host, and that charge may not be stable. Each charge's spin was chosen in PBEsol, at a k-point that splits degenerate levels, so a higher one may be the true one. Only the nearest neighbours are listed, so longer bonds may be left out. HSE06 often makes so wide a gap too narrow, by a few tenths of an eV or, in the widest, by over 2 eV, so levels may lie further from one edge or both than is given, and one just inside the true gap may be missed. The edges' error also passes into the formation energies of charged states, and of those with a shallow or localised carrier.", "The remaining notes are on the crystal's structure and ground state.", "Learned potentials relaxed some other structures of this formula and put them higher, and DFT didn't calculate them, so one may still be lower."]}, "run_times": {"this_property": ["Our DFT code, r²SCAN single point (2 atoms, 8×8×8 k-mesh): 4 s on 4 vCPUs (Intel Xeon).", "Our DFT code, HSE06 single point (2 atoms, 7×7×7 k-mesh): 2 s on 16 vCPUs (Intel Xeon).", "Our DFT code, r²SCAN single point with band energies (2 atoms, 10×10×10 k-mesh, bands at 4 k-points): 6 s on 4 vCPUs (Intel Xeon).", "Our DFT code, r²SCAN DFPT Γ-point phonons, permittivity and Born charges with their ground state (2 atoms, 8×8×8 k-mesh, 8×8×8 k-mesh for the density and further k-points of its own for the field's response): 7 s on 4 vCPUs (Intel Xeon).", "pydefect, finite-size charge corrections, 24 runs: 2 to 4 s each on 4 vCPUs (AMD EPYC), summing to 67 s.", "Its runs, timed or not, include those on the perfect crystal, and any on an element, but not those behind its hull of competing phases."]}}